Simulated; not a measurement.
{"material": "amorphous Zn₆₆Zr₂₆Sn₈ oxide", "family": "amorphous oxide semiconductors", "design": {"base": "Zn", "second": "Sn", "second_percent": 8, "third": "Zr", "third_percent": 26, "fourth": null, "fourth_percent": 0}, "nominal_atomic_percent": {"O": 57.26, "Sn": 3.42, "Zn": 28.21, "Zr": 11.11}, "method": "One cell of this glass, which learned potentials quenched from the melt and DFT then relaxed. One cell's values scatter about the glass's. Springs kept the hot anions from pairing. So fast a quench leaves more disorder than a real glass has, and the composition may really crystallise or unmix. VASP then calculated the cells in r²SCAN+rVV10 at one k-point, without spin. A cell counts as relaxed if no force is over 0.15 eV/Å. A learned potential proposes how the ions follow a strain or a field, and directions in which it slides are pinned. That can leave one cell's modulus a fifth too high. The moduli are Voigt's averages, an upper bound. Neighbours are counted within 1.32 times the cation's usual distance to its three nearest anions, and their means are over the cations. The mean bond length averages each kind of bond's median. The formation energy is from the elements' crystals and molecules, whose runs had their own cutoff and k-meshes, with no correction. The electrons' responses are plain r²SCAN's. The spectrum is of independent electrons on a finer mesh, with the empty bands raised by HSE06's shift. Tauc's line is fitted where α is 30,000 to 200,000 per cm, and no gap is given where it ends well below the cells' lowest transitions. The index is at 633 nm, from ε∞ in a finite field, with that spectrum's dispersion.", "check_against_measurements": {"summary": "Against measurements on dense films and bulk glasses of oxides and oxynitrides, this method's mean error, and its root-mean-square error in a change, were: density 1% low and 5% (45 cases); Young's modulus 18% low and 21% (29 cases); index 1% high and 3% (34 cases); dielectric constant κ 3% low and 37% (76 cases); Tauc gap 13% low and 23% (31 cases, and 1 with no value). Over amorphous materials of all sorts, they were 1% high and 2% for 50 bond lengths, and 1% high and 13% for 53 coordination numbers. No formation energy or thermal conductivity was compared.", "properties": {"density": {"bar": "met", "least_change_taken_as_resolved": "12%"}, "Young's modulus": {"bar": "missed, with an error in a change of 21% (23% among films), against a bar of 11% and 64% for predicting no change", "least_change_taken_as_resolved": "26%"}, "refractive index": {"bar": "missed, with an error in a change of 4.1% among films, against a bar of 3.5% and 19% for predicting no change", "least_change_taken_as_resolved": "7%"}, "dielectric constant κ": {"bar": "missed, with an error in a change of 37% (45% among films), against a bar of 15% and 90% for predicting no change", "least_change_taken_as_resolved": "57%"}, "mean bond length": {"bar": "missed, with an error in a change of 2.7% among films, against a bar of 2% and 22% for predicting no change", "least_change_taken_as_resolved": "4%"}, "mean coordination number": {"bar": "missed, with an error in a change of 13% (15% among films), against a bar of 10% and 69% for predicting no change", "least_change_taken_as_resolved": "17%"}}}, "atoms_in_the_cell": {"O": 56, "Sn": 3, "Zn": 28, "Zr": 11}, "density_g_per_cm3": 5.433, "youngs_modulus_gpa": 97.659, "mean_coordination": 4.81, "mean_bond_length_angstrom": 2.033, "formation_energy_ev_per_atom": -2.256, "bulk_modulus_gpa": 90.242, "shear_modulus_gpa": 37.002, "failures": [], "structure_from_the_learned_potential": {"cubic_cell_side_angstrom": 10.814, "positions_angstrom": {"O": [[0.563, 3.118, 0.575], [10.574, 4.878, 5.854], [8.293, 9.12, 9.854], [3.948, 8.34, 8.218], [7.308, 7.203, 4.482], [3.501, 2.476, 2.187], [4.808, 5.815, 8.814], [3.057, 4.936, 0.607], [7.812, 6.695, 0.43], [7.718, 4.332, 5.651], [7.505, 2.698, 8.051], [2.434, 3.815, 5.368], [2.629, 10.735, 7.93], [1.783, 0.405, 1.925], [8.423, 3.926, 0.35], [8.333, 9.472, 6.061], [10.141, 7.409, 4.127], [4.111, 0.116, 10.35], [9.817, 0.603, 0.657], [5.247, 3.098, 10.303], [6.855, 7.971, 7.939], [1.219, 9.542, 9.824], [7.629, 5.344, 8.966], [10.004, 10.47, 4.151], [4.353, 5.83, 5.659], [0.133, 5.841, 0.421], [4.571, 2.72, 7.365], [8.412, 1.83, 2.605], [5.524, 2.702, 4.801], [10.036, 7.229, 9.16], [1.705, 9.031, 3.921], [10.595, 8.597, 1.336], [1.817, 6.104, 8.821], [10.356, 4.593, 8.727], [2.294, 6.416, 2.961], [9.835, 2.534, 6.644], [3.226, 0.36, 4.514], [6.24, 3.119, 2.228], [9.049, 6.523, 6.871], [9.621, 10.683, 8.045], [7.171, 1.095, 10.48], [5.711, 0.077, 7.536], [0.749, 0.88, 5.915], [4.688, 8.043, 2.956], [8.422, 4.704, 3.236], [5.293, 0.206, 2.291], [2.449, 3.237, 8.997], [0.089, 8.512, 7.103], [0.567, 2.302, 3.687], [5.149, 8.157, 0.114], [2.526, 7.934, 0.484], [4.888, 8.923, 5.543], [7.76, 1.41, 5.343], [1.86, 6.786, 6.161], [5.438, 5.596, 1.576], [7.814, 9.339, 2.342]], "Sn": [[4.638, 3.792, 1.217], [9.232, 5.587, 10.23], [0.644, 3.044, 5.562]], "Zn": [[0.736, 8.203, 5.329], [7.372, 5.163, 1.697], [0.653, 7.661, 10.538], [3.026, 1.723, 8.04], [4.53, 1.502, 3.735], [3.63, 0.622, 1.304], [1.56, 2.582, 2.054], [8.535, 8.776, 4.143], [2.55, 5.692, 4.711], [6.752, 1.298, 1.539], [8.8, 0.19, 9.868], [5.918, 9.14, 1.831], [7.158, 3.081, 9.909], [0.729, 7.583, 2.669], [3.969, 9.915, 6.895], [0.775, 10.172, 8.005], [3.515, 6.604, 7.434], [5.739, 0.513, 9.389], [5.44, 7.142, 4.785], [6.257, 1.827, 6.738], [9.607, 2.56, 1.115], [9.104, 0.031, 2.422], [8.708, 8.426, 0.822], [4.332, 3.987, 8.826], [4.369, 3.893, 5.83], [6.47, 9.342, 6.553], [0.584, 10.324, 0.678], [3.706, 9.327, 4.03]], "Zr": [[9.409, 0.523, 6.044], [8.819, 5.974, 4.814], [1.457, 4.508, 10.174], [3.286, 9.179, 9.831], [6.236, 6.96, 9.511], [1.258, 0.242, 3.971], [8.888, 8.52, 7.983], [3.73, 6.828, 1.588], [8.677, 4.152, 7.41], [0.325, 6.311, 7.461], [7.414, 3.005, 4.01]]}}, "structure_relaxed_by_dft": {"cubic_cell_side_angstrom": 10.769, "positions_angstrom": {"O": [[0.561, 3.095, 0.608], [10.578, 4.827, 5.885], [8.054, 9.0, 9.775], [3.899, 8.436, 8.087], [7.344, 7.122, 4.389], [3.472, 2.473, 2.244], [4.775, 5.92, 8.745], [3.062, 4.926, 0.608], [7.748, 6.665, 0.468], [7.726, 4.284, 5.637], [7.5, 2.669, 8.049], [2.461, 3.749, 5.344], [2.615, 0.016, 7.914], [1.757, 0.411, 1.956], [8.374, 3.899, 0.369], [8.273, 9.406, 6.002], [10.154, 7.338, 4.098], [4.059, 0.164, 10.304], [9.767, 0.577, 0.589], [5.184, 3.138, 10.261], [6.812, 7.872, 7.793], [1.202, 9.517, 9.737], [7.592, 5.325, 8.943], [9.981, 10.378, 4.128], [4.405, 5.79, 5.524], [0.083, 5.833, 0.534], [4.588, 2.77, 7.399], [8.39, 1.763, 2.6], [5.523, 2.664, 4.808], [9.927, 7.212, 9.155], [1.722, 8.961, 3.875], [10.536, 8.583, 1.302], [1.688, 6.255, 9.011], [10.326, 4.582, 8.743], [2.275, 6.344, 2.939], [9.82, 2.487, 6.674], [3.229, 0.311, 4.656], [6.219, 3.059, 2.233], [9.044, 6.473, 6.848], [9.525, 10.581, 8.025], [7.087, 1.075, 10.447], [5.668, 0.11, 7.45], [0.735, 0.796, 5.939], [4.706, 7.981, 2.906], [8.451, 4.63, 3.217], [5.223, 0.163, 2.328], [2.387, 3.378, 8.877], [0.1, 8.461, 7.059], [0.546, 2.258, 3.732], [5.12, 8.151, 0.078], [2.514, 8.001, 0.532], [4.831, 8.824, 5.498], [7.757, 1.392, 5.32], [1.928, 6.717, 6.201], [5.408, 5.567, 1.658], [7.776, 9.313, 2.312]], "Sn": [[4.621, 3.768, 1.258], [9.175, 5.564, 10.239], [0.672, 2.992, 5.602]], "Zn": [[0.795, 8.112, 5.299], [7.335, 5.155, 1.742], [0.688, 7.614, 10.445], [3.01, 1.808, 8.054], [4.489, 1.464, 3.772], [3.594, 0.626, 1.312], [1.535, 2.58, 2.111], [8.513, 8.722, 4.094], [2.533, 5.629, 4.689], [6.714, 1.219, 1.56], [8.676, 0.127, 9.811], [5.904, 9.088, 1.758], [7.098, 3.07, 9.891], [0.694, 7.481, 2.583], [3.888, 10.06, 6.702], [0.773, 10.177, 7.923], [3.747, 6.757, 7.184], [5.664, 0.556, 9.303], [5.473, 7.106, 4.617], [6.252, 1.854, 6.711], [9.549, 2.518, 1.103], [9.137, 10.757, 2.374], [8.671, 8.394, 0.786], [4.301, 4.101, 8.801], [4.386, 3.878, 5.826], [6.391, 9.3, 6.5], [0.61, 10.286, 0.645], [3.71, 9.262, 3.959]], "Zr": [[9.362, 0.478, 6.032], [8.851, 5.905, 4.786], [1.415, 4.52, 10.192], [3.261, 9.181, 9.744], [6.264, 6.995, 9.472], [1.255, 0.193, 3.993], [8.818, 8.447, 7.905], [3.691, 6.803, 1.563], [8.666, 4.133, 7.408], [0.364, 6.302, 7.495], [7.409, 2.959, 3.991]]}}, "run_times": ["melt and quench on the learned potential PET-MAD-S 1.6 (with VASP's single points, to correct its pressure), 6 runs (98 to 101 atoms): 3,024 to 4,443 s each on 16 vCPUs (AMD EPYC).", "r²SCAN+rVV10 relaxation in VASP, 6 runs (98 to 101 atoms): 624 to 3,582 s each on 16 vCPUs (AMD EPYC, Intel Xeon).", "r²SCAN response to a field in VASP, 4 runs (98 to 101 atoms): 2,112 to 2,938 s each on 16 vCPUs (AMD EPYC).", "r²SCAN+rVV10 force constants in VASP, 4 runs (98 to 101 atoms): 2,202 to 6,238 s each on 16 vCPUs (AMD EPYC).", "r²SCAN+rVV10 elastic constants in VASP, 6 runs (98 to 101 atoms): 2,289 to 4,253 s each on 16 vCPUs (AMD EPYC, Intel Xeon).", "HSE06 levels in VASP, 4 runs (98 to 101 atoms): 261 to 413 s each on 16 vCPUs (AMD EPYC).", "r²SCAN optical spectrum in VASP, 4 runs (98 to 101 atoms): 1,510 to 4,712 s each on 16 vCPUs (AMD EPYC, Intel Xeon)."]}